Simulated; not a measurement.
{"formula": "Ti2CuAs3", "space_group": "P-4m2", "property": "band gap", "method": {"name": "HSE06, without phonons or spin–orbit coupling", "program": "dft", "known_error": "In our tests HSE06 closed several narrow gaps, of up to 0.3 eV, and an optical one of 0.75 eV. A zero can also be false where the real crystal has a lower symmetry."}, "values": {"band_gap_eV": 0.0}, "structure": {"cell": {"a": 3.534, "c": 7.728}, "sites": [["Ti", "2g", 0, 0.5, 0.2734], ["Cu", "1a", 0, 0, 0], ["As", "1b", 0.5, 0.5, 0], ["As", "2g", 0, 0.5, 0.6288]], "relaxed_in": "r²SCAN", "starting_structure": "a guess, made by putting other elements into a known structure and scaling its cell"}, "ground_state": {"method": "r²SCAN", "program": "dft", "energy_above_hull_meV_per_atom": 100, "band_gap_eV": 0.0, "magnetic_order": "none"}, "run_times": {"this_property": ["HSE06 single point with band energies (6 atoms, 144 k-points, bands at 6 k-points): 19 s on 16 vCPUs (AMD EPYC)."]}}